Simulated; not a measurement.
{"formula": "As2O5", "space_group": "P2_12_12_1", "property": "relaxed structure and ground state", "method": {"name": "LDA", "program": "dft", "in_general": "The crystal is relaxed with density functional theory in a plane-wave PAW code, using LDA, the local density approximation, with spin. DFT starts from a learned potential's guess (PET-MAD or PET-OMat) where that lies near the starting structure, and from the starting structure too where the guess goes far. A few collinear magnetic orders are tried wherever a moment survives, and the relaxation keeps the starting symmetry unless such an order lowers it. All this is at 0 K, for perfectly ordered crystals, without zero-point energy, spin–orbit coupling, a Hubbard U or long-range dispersion forces.", "caveats": ["Its PAW files were made for PBE, and in tests two programs' LDA formation energies typically differed by 0.01 eV per atom, and by 0.02 in oxides."]}, "structure": {"cell": {"a": 4.61, "b": 8.376, "c": 8.662}, "sites": [["As", "4a", 0.1112, 0.0306, 0.2847], ["As", "4a", 0.1193, 0.6537, 0.9011], ["O", "4a", 0.0527, 0.0034, 0.4768], ["O", "4a", 0.0864, 0.3215, 0.5349], ["O", "4a", 0.1542, 0.1178, 0.7507], ["O", "4a", 0.1914, 0.5223, 0.3237], ["O", "4a", 0.215, 0.2219, 0.25]], "relaxed_in": "LDA", "starting_structure": "a measured one from the Crystallography Open Database", "before_relaxation": {"space_group": "P2_12_12_1", "cell": {"a": 4.626, "b": 8.45, "c": 8.646}, "sites": [["As", "4a", 0.116, 0.0326, 0.2836], ["As", "4a", 0.1216, 0.6525, 0.9015], ["O", "4a", 0.05, 0.0061, 0.4743], ["O", "4a", 0.0951, 0.3166, 0.5403], ["O", "4a", 0.1329, 0.1061, 0.7547], ["O", "4a", 0.1683, 0.5155, 0.3324], ["O", "4a", 0.2112, 0.2257, 0.251]]}}, "values": {"volume_Å3_per_atom": 11.95, "density_g_per_cm3": 4.56, "formation_energy_eV_per_atom": -1.399, "band_gap_eV": 2.1, "least_direct_gap_eV": 2.1, "magnetic_order": "none"}, "measured": ["Measured at an unlisted temperature: a = 4.626 Å, b = 8.450 Å and c = 8.646 Å (Jansen, Angewandte Chemie, 1977; COD 9012846). The relaxed volume is 1.0% smaller. In the measured cell, the relaxed fractional coordinates put every atom within 0.15 Å of its measured place."], "notes_on_the_results": {"notes": ["Relaxed As₂O₅: space group P2_12_12_1, 28 atoms in the primitive cell, 11.95 Å³ per atom, 4.56 g/cm³", "Neighbours: As1 has 4 O (1 at 1.67, 1 at 1.68 and 2 at 1.70 Å) [AsO₄ tetrahedron, angles 100 to 119°]. As2 has 6 O at 1.78 to 1.85 Å [AsO₆ octahedron, angles 82 to 98°]. O1, O2, O3, O4 and O5 have 2 As at 1.67 to 1.85 Å (122 to 134° apart).", "Formation energy: −1.399 eV per atom, from grey As (space group R-3m) and O₂ molecules.", "Magnetism: no moments survive from a start with parallel spins.", "Band gap (LDA): 2.10 eV, direct, at Γ. The valence bands are as high at a point near k = (0, 0.33, 0.08), to within 0.01 eV. Here k is in the reciprocal axes of the conventional cell."]}, "run_times": {"this_calculation": ["LDA single point, 2 runs (28 atoms): 40 s (108 k-points) and 50 s (45 k-points, spin-polarised) on 4 vCPUs (AMD EPYC).", "LDA relaxation (28 atoms, 45 k-points, 6 steps): 7 s on 16 vCPUs (AMD EPYC).", "LDA single point with band energies (28 atoms, 45 k-points, bands at 53 k-points): 12 s on 16 vCPUs (AMD EPYC).", "LDA single point with band energies (28 atoms, 45 k-points, bands at 12 k-points): 32 s on 4 vCPUs (AMD EPYC).", "Together these used 13 vCPU-minutes."]}}